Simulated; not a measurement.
{"formula": "Y3SnS6", "space_group": "Cmc2_1", "property": "electric field gradients and quadrupole couplings", "method": {"name": "r²SCAN", "program": "dft", "known_error": "In our tests on 74 crystals, 83 quadrupole couplings of various elements lay typically 10% from the measured ones, and within 25% four times in five, though small ones can be far off."}, "notes": ["The gradients are for atoms at rest. Vzz is the tensor's principal value of largest size. A coupling is the size of eQVzz/h, for the isotope's tabulated quadrupole moment Q (Stone, IAEA, INDC(NDS)-0833, 2021). A site's number counts its element's sites in the structure's order.", "Spin–orbit coupling is left out, which can move the gradients at and beside Sn. In our tests it moved some heavy elements' by next to nothing, and Bi's in Bi₂Se₃ by over half."], "caution": "Some of these results are doubtful; see the notes after them.", "values": {"sites": {"Y1": {"Vzz_1e21_V_per_m2": 1.91, "asymmetry": 0.12}, "Y2": {"Vzz_1e21_V_per_m2": -5.49, "asymmetry": 0.97}, "Sn": {"Vzz_1e21_V_per_m2": 5.36, "asymmetry": 0.7}, "S1": {"Vzz_1e21_V_per_m2": 9.89, "asymmetry": 0.03, "Vzz_axis": "towards a neighbouring Sn", "isotope": "33S", "quadrupole_coupling_size_MHz": 16.6, "highest_NQR_line_MHz": 8.3}, "S2": {"Vzz_1e21_V_per_m2": 8.51, "asymmetry": 0.34, "Vzz_axis": "towards a neighbouring Sn", "isotope": "33S", "quadrupole_coupling_size_MHz": 14.3, "highest_NQR_line_MHz": 7.28}, "S3": {"Vzz_1e21_V_per_m2": 0.99, "asymmetry": 0.34, "Vzz_axis": "at 80° to its shortest bond (to Y)", "isotope": "33S", "quadrupole_coupling_size_MHz": 1.66, "highest_NQR_line_MHz": 0.847}, "S4": {"Vzz_1e21_V_per_m2": 10.1, "asymmetry": 0.35, "Vzz_axis": "towards a neighbouring Sn", "isotope": "33S", "quadrupole_coupling_size_MHz": 16.9, "highest_NQR_line_MHz": 8.64}}}, "structure": {"cell": {"a": 10.649, "b": 13.264, "c": 6.684}, "sites": [["Y", "4a", 0, 0.0961, 0], ["Y", "8b", 0.1877, 0.397, 0.0985], ["Sn", "4a", 0, 0.3283, 0.6093], ["S", "4a", 0, 0.2695, 0.2461], ["S", "4a", 0, 0.4903, 0.8656], ["S", "8b", 0.1648, 0.0304, 0.2951], ["S", "8b", 0.1649, 0.2363, 0.8073]], "relaxed_in": "r²SCAN", "starting_structure": "a calculated one from the Alexandria database"}, "ground_state": {"method": "r²SCAN", "program": "dft", "energy_above_hull_meV_per_atom": 68, "magnetic_order": "none"}, "notes_on_the_results": {"notes": ["By Löwdin's projections, S1's p orbital along the axis of Vzz holds 1.41 electrons, and the two across it 1.66 each on average; S2's p orbital along the axis of Vzz holds 1.44 electrons, and the two across it 1.65 each on average; S4's p orbital along the axis of Vzz holds 1.42 electrons, and the two across it 1.67 each on average. These counts move charge from anions to cations, so they compare only between sites with like neighbours, and to about 0.03 electron. In our tests such counts followed large changes of a gradient, but not always those of about 10%.", "At Y1, Y2 and Sn, a coarser mesh of k-points may change the gradient by up to a quarter, or by 0.04 × 10²¹ V/m² where it is small.", "Where the asymmetry is near 1, Vzz's sign and axis say little.", "The remaining notes are on the crystal's structure and ground state.", "The ground state's bands, in r²SCAN, touch or overlap only slightly, and that functional can close a real gap."]}, "run_times": {"this_property": ["r²SCAN single point with electric field gradients, 2 runs (20 atoms): 13 s (192 k-points) and 24 s (448 k-points) on 16 vCPUs (AMD EPYC).", "r²SCAN single point (20 atoms, 192 k-points): 19 s on 16 vCPUs (AMD EPYC).", "Together these used 15 vCPU-minutes."]}}